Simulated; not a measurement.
{"formula": "CrTi4S8", "space_group": "C2/m", "property": "magnetic ground state among collinear orders", "method": {"name": "r²SCAN", "program": "dft", "known_error": "On metals of V to Ni other than oxides and halides in our tests, it told rightly whether a magnet has a net moment or is an antiferromagnet in 82 of 96, made strong magnets' net moments 14% too large on average, and gave moments to 13 of 22 that have no magnetic order. Its competing phases and elements may have used any of our builds. Put on one zero, their energies agreed within 0.13 meV per atom in nine of ten, but about one magnetic run in fifty ended in another state."}, "notes": ["The moments are spins alone, and a site's is that within a sphere whose radius is about 0.4 of its atom's shortest bond.", "A label such as Ti2 counts that element's sites, in the structure's order.", "Plain r²SCAN's moments in the antiferromagnetic metals that we tested were about right where the measured ones are large, but 1 to 2 μB too high where those are about 2 μB or less. Plain r²SCAN also gives moments, small or large, to many metals that have no magnetic order.", "Without a U, r²SCAN can turn an insulating sulfide or selenide with moments into a metal, as r²SCAN did GaV₄S₈ in our tests, though most such metals had no gap in HSE06 either."], "caution": "Some of these results are doubtful; see the notes after them.", "values": {"magnetic_order": "antiferromagnetic", "kind_of_order_is_decided_in_this_method": true, "net_moment_μB_per_formula_unit": 0.0, "site_moments_μB": {"Cr": [2.92, -2.92], "Ti2": [0.14, -0.14]}, "list_of_orders": [{"order": "the ground state's order (spins opposed in all of the Cr–Cr pairs at 6.72 Å, all at 6.82 Å and none at 6.85 Å)", "energy_meV_per_magnetic_atom": -55}, {"order": "spins opposed in all of the Cr–Cr pairs at 6.72 Å, none at 6.82 Å and none at 6.85 Å", "energy_meV_per_magnetic_atom": -31}, {"order": "spins opposed in half of the Cr–Cr pairs at 6.72 Å, half at 6.82 Å and all at 6.85 Å", "energy_meV_per_magnetic_atom": -16.1}, {"order": "spins opposed in none of the Cr–Cr pairs at 6.72 Å, all at 6.82 Å and none at 6.85 Å", "energy_meV_per_magnetic_atom": -9.3}, {"order": "parallel spins", "energy_meV_per_magnetic_atom": 0}]}, "structure": {"cell": {"a": 11.601, "b": 6.857, "c": 8.206, "beta": 134.04}, "sites": [["Cr", "2a", 0, 0, 0], ["Ti", "4h", 0, 0.262, 0.5], ["Ti", "4i", 0.2621, 0, 0.0062], ["S", "4i", 0.0308, 0, 0.3255], ["S", "4i", 0.4568, 0, 0.666], ["S", "8j", 0.2088, 0.2438, 0.1684]], "relaxed_in": "r²SCAN", "starting_structure": "a calculated one, made by putting other elements into a structure from the Materials Project or the Crystallography Open Database and relaxing it with the learned potential PET-OMat"}, "ground_state": {"method": "r²SCAN", "program": "dft", "energy_above_hull_meV_per_atom": 0}, "notes_on_the_results": {"notes": ["By their coarse meshes of k-points, the list's energies can be several meV off.", "Spins are opposed in all of the Cr–Cr pairs at 6.74 Å and in all at 6.82 Å. The spins form alternating (100) layers, 4.2 Å apart. With its spins parallel, the net moment is 3.10 μB per formula unit, which counts the spin outside the spheres too.", "This is the lowest state found from six collinear starts. The list's distances and energies, per Cr, are from rougher runs with fewer k-points, on the structure relaxed from parallel spins. With the two compared states relaxed and with the full k-points, this state lies 58 meV per Cr below parallel spins. The list leaves out the state without moments, which lies at +1561."]}}